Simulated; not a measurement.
{"material": "amorphous Ga₃₀S₇₀", "nominal_atomic_percent": {"Ga": 30.0, "S": 70.0}, "how_its_cells_were_made": "A learned potential (a NEP) cooled 6 melts of about 100 atoms (starting temperature 1200 K) at 0.7 K/ps, under 0.3 GPa, and another, PET-MAD, annealed them. VASP, in r²SCAN+rVV10 without spin, then relaxed each glass's atoms and volume at 0 K. The melts were cooled under a load, which was chosen to bring six trial glasses near their measured densities. So fast a quench leaves more disorder than a real glass has, and the composition may really crystallise or unmix.", "cell": "Number 3 of 6. One cell's values scatter about the glass's.", "atoms_in_the_cell": {"Ga": 30, "S": 70}, "structure": {"method": "A learned potential's quench, last relaxed in r²SCAN+rVV10 by our DFT code.", "cubic_cell_side_angstrom": 13.414, "positions_angstrom": {"Ga": [[4.76, 0.21, 11.12], [0.58, 10.01, 7.97], [9.46, 13.19, 3.77], [12.0, 9.86, 12.71], [13.11, 9.85, 3.24], [5.3, 2.77, 13.31], [8.17, 5.34, 6.48], [10.91, 11.13, 6.97], [7.61, 12.15, 6.9], [9.78, 4.62, 3.05], [1.39, 2.67, 5.67], [12.34, 6.51, 1.4], [5.17, 8.34, 11.21], [3.16, 2.78, 3.0], [2.6, 6.8, 10.45], [5.89, 6.51, 0.79], [12.77, 1.97, 8.84], [2.33, 5.2, 0.52], [9.96, 3.91, 13.04], [10.27, 3.63, 9.48], [2.25, 10.38, 10.65], [12.38, 12.9, 1.02], [11.46, 3.86, 5.95], [8.42, 9.04, 7.19], [1.1, 12.92, 12.09], [11.15, 7.07, 5.07], [8.07, 9.65, 13.15], [5.64, 7.6, 8.46], [12.96, 4.8, 11.39], [11.91, 1.33, 11.64]], "S": [[10.53, 8.96, 6.25], [13.04, 10.68, 1.1], [13.27, 8.25, 9.19], [2.4, 0.21, 7.66], [12.39, 5.85, 6.41], [8.0, 11.88, 2.67], [8.59, 1.82, 4.2], [4.83, 6.23, 10.2], [8.2, 12.08, 9.1], [12.78, 1.97, 6.57], [0.63, 1.32, 10.64], [3.71, 6.84, 1.11], [2.69, 10.48, 8.51], [1.97, 9.48, 3.08], [9.45, 10.47, 8.75], [4.82, 2.39, 11.12], [8.15, 2.95, 2.49], [10.11, 5.75, 1.08], [2.06, 4.88, 5.54], [4.31, 13.16, 3.32], [2.37, 9.23, 5.06], [6.95, 7.74, 12.46], [12.78, 11.89, 7.81], [6.03, 0.71, 0.78], [0.53, 8.92, 5.85], [4.96, 12.96, 8.87], [4.87, 5.08, 7.08], [3.02, 2.09, 7.27], [9.5, 3.6, 7.25], [5.06, 1.65, 3.58], [9.03, 6.26, 4.54], [6.74, 4.47, 0.35], [10.88, 13.17, 12.82], [11.54, 3.52, 3.74], [3.26, 4.92, 3.93], [6.23, 4.29, 5.78], [6.6, 0.75, 6.41], [5.83, 9.56, 9.48], [8.39, 8.66, 1.9], [9.05, 10.13, 3.12], [11.61, 6.6, 11.63], [5.85, 1.23, 8.21], [9.92, 9.84, 11.94], [2.21, 12.54, 5.92], [2.94, 8.6, 11.9], [11.74, 13.23, 3.26], [12.89, 7.69, 12.85], [0.06, 11.05, 11.21], [1.36, 1.7, 3.72], [9.3, 2.09, 0.96], [9.68, 12.82, 6.05], [12.59, 11.73, 4.44], [3.24, 12.13, 11.94], [0.87, 0.53, 0.62], [6.86, 10.2, 6.1], [3.16, 3.03, 0.74], [12.52, 4.26, 9.23], [12.16, 3.24, 12.87], [6.69, 13.02, 12.49], [6.54, 7.93, 2.54], [1.8, 5.0, 11.66], [10.7, 1.34, 9.64], [11.72, 8.03, 3.05], [7.92, 6.97, 8.09], [4.11, 12.25, 5.11], [4.59, 7.05, 6.55], [1.39, 6.98, 8.59], [0.54, 5.1, 1.89], [8.97, 4.44, 11.08], [6.24, 11.05, 12.96]]}}, "density": {"method": "The volume that VASP's r²SCAN+rVV10 gave after the learned potential's quench.", "known_error": "It was about 4% under the measured density in 32 chalcogenide glasses and films.", "g_per_cm3": 2.98}, "thermal_conductivity": {"method": "Calculated by the harmonic theory of Allen and Feldman, in r²SCAN+rVV10 without spin, by our plane-wave PAW DFT code. That relaxed the cell's atoms again at its volume, to 0.003 eV/Å, and found its force constants by perturbation theory, at 420 eV and Γ. They were interpolated to 4×4×4 wavevectors. The long-ranged forces of the Born charges are left out in this cell, where the filled and empty levels at that k-point, which may be a defect's, lie within 0.5 eV, and the levels there are smeared by 0.05 eV. A mode's diffusivity sums its couplings to the others by the heat flux, and we gave that sum's delta function a Gaussian's standard deviation of 0.64 meV, which is four spacings of the lower half of the modes. The modes have Bose–Einstein statistics, and the structure is frozen at every temperature. Anharmonicity, the long free paths of sound waves, any electrons' heat and a film's interfaces are left out.", "known_error": "It usually reads low, and it failed its check on changes. For about 35 chalcogenide glasses and films at room temperature, it gave a median of about 0.75 of the measured value, and 0.6 to 1.15 for eight in ten. Most bulk selenides read about 0.7, as did Ge₂Sb₂Te₅, the best-measured film, while one laboratory's films and two Te-rich glasses mostly read high. It followed the changes among bulk Ge–Ga–Se glasses, but among like tellurides it did worse than assuming none. Other temperatures are unchecked, and many such glasses soften or crystallise below 600 K.", "at_300_k_w_per_m_k": 0.24, "along_x_y_and_z_at_300_k_w_per_m_k": [0.213, 0.25, 0.256], "by_temperature_w_per_m_k": {"100 K": 0.198, "150 K": 0.219, "200 K": 0.23, "250 K": 0.236, "300 K": 0.24, "400 K": 0.244, "500 K": 0.246, "600 K": 0.247}}, "run_times": ["r²SCAN+rVV10 relaxation, perturbation theory and Allen–Feldman sums in our DFT code (100 atoms): 666 s on 16 vCPUs (AMD EPYC)."]}